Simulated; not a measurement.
{"formula": "KCuSbI6", "space_group": "C2", "property": "plasma frequency and Fermi velocity", "method": {"name": "r²SCAN+U+rVV10 (U = 3 eV on Cu)", "program": "The DFT code and BoltzTraP2 26.3.1", "known_error": "In our tests on 28 metals, its plasma frequencies missed the measured ones by 13% in the median and were mostly too high, most of all in the magnets Fe and FeSn, at 1.7 and 2.6 times the measured."}, "notes": ["BoltzTraP2 interpolated the bands from 160 irreducible k-points. The sums over the Fermi surface are at 300 K, without spin–orbit coupling. The plasma frequency is Drude's, unscreened. All electrons are taken to have one mean free path λ, which isn't calculated. Correlations that make electrons heavier are left out."], "caution": "The crystal's structure or ground state is in some doubt; see the notes after the results.", "values": {"plasma_frequency_eV": 1.93, "rms_fermi_velocity_1e5_m_per_s": 3.98, "resistivity_times_mean_free_path_1e-16_ohm_m2": 56.5, "lowest_plasma_frequency_eV": 1.39, "highest_plasma_frequency_eV": 2.48, "resistivity_times_mean_free_path_along_best_axis_1e-16_ohm_m2": 37.3, "resistivity_times_mean_free_path_along_worst_axis_1e-16_ohm_m2": 93.8}, "structure": {"cell": {"a": 9.324, "b": 11.048, "c": 7.838, "beta": 113.79}, "sites": [["K", "2a", 0, 0, 0], ["Cu", "2b", 0, 0.1837, 0.5], ["Sb", "2b", 0, 0.5318, 0.5], ["I", "4c", 0.1012, 0.3254, 0.7858], ["I", "4c", 0.1252, 0.6948, 0.8063], ["I", "4c", 0.1904, 0.0069, 0.5149]], "relaxed_in": "r²SCAN+U+rVV10 (U = 3 eV on Cu)", "starting_structure": "a calculated one from the Alexandria database"}, "ground_state": {"method": "r²SCAN+U+rVV10", "program": "dft", "energy_above_hull_meV_per_atom": 86, "magnetic_order": "none"}, "notes_on_the_results": {"notes": ["The plasma frequency is 2.48 eV at 4° from the normal to the bc plane, 1.77 at 4° from c and 1.39 along b, with a root mean square of 1.93. On their own k-mesh, these sums have 0.37 states per eV and atom at the Fermi level.", "The resistivity times λ is 37.3 × 10⁻¹⁶ Ω m² at 4° from the normal to the bc plane, 63.8 at 4° from c and 93.8 along b, with a harmonic mean of 56.5.", "The remaining notes are on the crystal's structure and ground state.", "The crystal comes out as a metal with its U, which suits insulators: a U favours moments, and an order of charges or orbitals that would open a gap can be missed."]}, "run_times": {"this_property": ["r²SCAN+U+rVV10 single point with band energies, 3 runs (9 atoms, 294 k-points): from 50 s (bands at 72 k-points) to 1.9 min (bands at 320 k-points) on 16 vCPUs (Intel Xeon), summing to 3.7 min.", "BoltzTraP2, band interpolation and Boltzmann transport, 2 runs (9 atoms): 2 s (2 bands, 72 irreducible k-points) and 2 s (3 bands, 160 irreducible k-points) on 4 vCPUs (Intel Xeon).", "Together these used 59 vCPU-minutes."]}}